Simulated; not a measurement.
{"formula": "Li3LaBi2", "space_group": "P-3m1", "property": "phonon spectrum", "method": {"name": "harmonic phonons by finite displacements in r²SCAN", "program": "The DFT code for the forces and phonopy 4.13 for the interpolation, with our own scripts for the force constants and sums", "known_error": "In our tests of r²SCAN on insulators without moments, the highest optical frequency at Γ, without any longitudinal shift, was typically 1.3% from the measured one (91 crystals) and the entropy at 298 K 1.2% (62), with nine in ten within about 6 and 4%, but one soft polar mode was 30% too low."}, "notes": ["The force constants are from frozen waves at 8 distinct wavevectors, on a superlattice that is at least 15 Å across.", "The LO–TO splitting is from Born charges and ε∞ found by perturbation theory with r²SCAN.", "The optical frequencies at Γ are without the shift of the longitudinal modes.", "The sums over the modes are given whether or not the crystal survives to each temperature, and leave out anharmonicity and thermal expansion.", "An instability between the calculated wavevectors could be missed, as could a weak one to a uniform strain.", "The Debye temperature is that of a Debye spectrum with the same mean frequency, and can lie far from the usual one, which rests on the sound waves.", "The dispersion's lines are in the reciprocal axes of the conventional cell, and run from Γ up to the wave that doubles the primitive cell. A point with * is interpolated, which is least sure for the lowest branches, and can make a real mode imaginary. At ζ = 0 the longitudinal modes have their shift for that direction.", "The vibrations are calculated without spin–orbit coupling, which can shift them with such heavy atoms.", "The remaining notes are on the crystal's structure and ground state.", "Without spin–orbit coupling, the gap in r²SCAN of a compound of Pb, Bi or Po can be far wider than the real one, as it is in PbTe and Bi₂Te₃.", "With spin–orbit coupling a gap in r²SCAN is usually too narrow, so it needn't be nearer the real one than the gap without."], "values": {"has_imaginary_modes": false, "highest_frequency_cm-1": 363, "optical_frequencies_at_gamma_cm-1": [63, 63, 86, 88, 88, 100, 179, 179, 224, 265, 283, 331, 331, 348, 348], "highest_longitudinal_frequency_at_gamma_cm-1": 349, "frequencies_at_zone_boundary_cm-1": {"A": [34, 34, 54, 54, 62, 68, 90, 90, 132, 180, 180, 227, 270, 301, 331, 331, 349, 349], "L": [49, 54, 64, 66, 76, 88, 89, 97, 116, 173, 177, 187, 271, 292, 325, 344, 353, 360], "M": [55, 62, 65, 68, 69, 86, 89, 95, 114, 173, 181, 189, 268, 286, 325, 339, 354, 361]}, "dispersion_cm-1": {"(ζ, 0, 0)": {"ζ = 0": [0, 0, 0, 63, 63, 86, 88, 100, 102, 179, 214, 224, 265, 283, 331, 331, 348, 349], "ζ = 1/8*": [20, 23, 36, 63, 66, 84, 89, 99, 106, 177, 209, 217, 269, 277, 330, 335, 348, 349], "ζ = 1/4": [38, 41, 61, 61, 72, 80, 90, 97, 113, 176, 196, 203, 270, 277, 327, 339, 351, 352], "ζ = 3/8*": [53, 54, 61, 68, 75, 81, 88, 96, 115, 174, 185, 191, 268, 283, 325, 339, 353, 359], "ζ = 1/2": [55, 62, 65, 68, 69, 86, 89, 95, 114, 173, 181, 189, 268, 286, 325, 339, 354, 361]}, "(ζ, ζ, 0)": {"ζ = 0": [0, 0, 0, 63, 63, 86, 88, 100, 102, 179, 214, 224, 265, 283, 331, 331, 348, 349], "ζ = 1/6*": [36, 54, 62, 69, 70, 78, 91, 100, 113, 173, 196, 196, 269, 277, 335, 335, 345, 357], "ζ = 1/4": [49, 65, 65, 71, 75, 82, 95, 102, 112, 172, 184, 184, 269, 278, 333, 335, 350, 358], "ζ = 1/3*": [57, 59, 59, 81, 81, 85, 94, 108, 108, 174, 174, 181, 273, 273, 331, 335, 354, 354], "ζ = 1/2": [55, 62, 65, 68, 69, 86, 89, 95, 114, 173, 181, 189, 268, 286, 325, 339, 354, 361]}, "(0, 0, ζ)": {"ζ = 0": [0, 0, 0, 63, 63, 86, 88, 88, 131, 179, 179, 229, 265, 306, 331, 331, 348, 348], "ζ = 1/8*": [11, 11, 19, 62, 62, 85, 89, 89, 131, 179, 179, 229, 265, 305, 331, 331, 348, 348], "ζ = 1/4*": [22, 22, 37, 60, 60, 81, 89, 89, 131, 179, 179, 228, 267, 303, 331, 331, 348, 348], "ζ = 3/8*": [30, 30, 52, 56, 56, 75, 90, 90, 132, 180, 180, 227, 269, 301, 331, 331, 349, 349], "ζ = 1/2": [34, 34, 54, 54, 62, 68, 90, 90, 132, 180, 180, 227, 270, 301, 331, 331, 349, 349]}}, "density_of_states": {"bin_width_cm-1": 20, "percent_of_modes": [0, 2, 10, 17, 13, 7, 0, 0, 7, 8, 1, 0, 0, 8, 3, 0, 11, 10, 1]}, "mean_frequency_cm-1": 176, "mean_frequency_by_element_cm-1": {"Li": 272, "La": 94, "Bi": 72}, "debye_temperature_of_the_mean_frequency_K": 337, "widest_gap_cm-1": 39, "branch_groups": [{"branches": 9, "range_cm-1": [0, 132], "kinetic_energy_percent": {"Bi": 65, "La": 33}}, {"branches": 3, "range_cm-1": [171, 229], "kinetic_energy_percent": {"Li": 96}}, {"branches": 2, "range_cm-1": [265, 306], "kinetic_energy_percent": {"Li": 99}}, {"branches": 4, "range_cm-1": [325, 363], "kinetic_energy_percent": {"Li": 99}}], "zero_point_energy_meV_per_atom": 32.7, "vibrational_free_energy_meV_per_atom": {"50 K": 32, "100 K": 26, "200 K": 5, "298 K": -28, "600 K": -169, "1000 K": -416}, "vibrational_entropy_J_per_K_mol_atoms": {"50 K": 5.8, "100 K": 14.3, "200 K": 27.1, "298 K": 36.0, "600 K": 52.7, "1000 K": 65.2}, "isochoric_heat_capacity_J_per_K_mol_atoms": {"50 K": 9.1, "100 K": 15.5, "200 K": 21.2, "298 K": 23.0, "600 K": 24.4, "1000 K": 24.8}, "isochoric_specific_heat_at_298_K_J_per_g_K": 0.239, "mean_on_site_force_constant_N_per_m": {"Li": 33, "La": 79, "Bi": 76}, "rms_displacement_along_one_axis_at_298_K_Å": {"Li": 0.156, "La": 0.096, "Bi": 0.098}, "rms_displacement_along_one_axis_at_0_K_Å": {"Li": 0.1, "La": 0.038, "Bi": 0.036}, "rms_displacement_by_axis_at_298_K_Å": {"Li": {"c": 0.163, "perpendicular to c": 0.152}, "La": {"c": 0.095, "perpendicular to c": 0.096}, "Bi": {"c": 0.101, "perpendicular to c": 0.097}}}, "structure": {"cell": {"a": 4.733, "c": 7.604}, "sites": [["Li", "1a", 0, 0, 0], ["Li", "2d", "1/3", "2/3", 0.1416], ["La", "1b", 0, 0, 0.5], ["Bi", "2d", "1/3", "2/3", 0.7563]], "relaxed_in": "r²SCAN", "starting_structure": "a measured one from the Crystallography Open Database"}, "ground_state": {"method": "r²SCAN", "program": "dft", "energy_above_hull_meV_per_atom": 0, "magnetic_order": "none"}, "notes_on_the_results": {"notes": ["The zone's boundary is listed only where a wave doubles the cell. The softest mode there has 71% of its kinetic energy on Bi and 28% on La, and moves the atoms mostly perpendicular to c."]}, "run_times": {"this_property": ["r²SCAN single point (6 atoms, 576 k-points): 14 s on 4 vCPUs (AMD EPYC).", "r²SCAN single point, 49 runs: from 13 s (6 atoms, 576 k-points) to 64 s (24 atoms, 144 k-points) on 16 vCPUs (AMD EPYC), summing to 31 min.", "r²SCAN DFPT permittivity and Born charges with their ground state (6 atoms, 196 k-points, 2,025-point k-mesh for the density and further k-points of its own for the field's response): 79 s on 16 vCPUs (AMD EPYC).", "phonopy, phonon spectrum and thermal properties from given force constants (6 atoms): 3 s on 4 vCPUs (AMD EPYC).", "phonopy, phonon density of states from given force constants (6 atoms): 3 s on 4 vCPUs (AMD EPYC).", "phonopy, phonon dispersion from given force constants (6 atoms): 2 s on 4 vCPUs (AMD EPYC).", "Together these used 8.5 vCPU-hours."]}}